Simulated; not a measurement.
{"formula": "SiC", "space_group": "F-43m", "property": "point defect", "of": {"defect": "Nb on Si's site"}, "method": {"name": "DD-RSH-CAM supercell at one k-point, with the atoms relaxed from where r²SCAN left them after a search in PBEsol, and corrected for its size, with r²SCAN's changes of energy in a larger supercell of 144 atoms", "program": "VASP 6.6.1, with our DFT code for the band gap and the permittivities, and pydefect 0.10.1 for the correction", "known_error": "Seventeen donors' levels were 0.19 eV from measured ones on average, but the six deeper than 0.1 eV were 0.4 off and the worst 1.7; those tests had no larger supercell and no relaxation in the hybrid. This method failed a later check on impurities of many sorts, though it would have passed without the cases in Ge. It missed 6 of 24 measured levels, and we allowed at most a fifth. With each missed one put at a band edge, it was off by 19% of the gap on average, and a guess of mid-gap by 28%. That leaves out 82 more, which it hadn't settled or hadn't been run for. Of the 17 in hosts other than Ge it missed 3, and was off by 14%, against that guess's 25%."}, "notes": ["Where Nb has a partly filled d or f shell, its levels are less sure, since its starting structures and spins come from semilocal functionals, and a hybrid too can misplace such a shell.", "Only the nearest neighbours are listed, so longer bonds may be left out.", "The remaining notes are on the crystal's structure and ground state.", "The gap in r²SCAN is typically 20 to 30% too narrow, by our tests."], "structure": {"cell": {"a": 4.356}, "sites": [["Si", "4a", 0, 0, 0], ["C", "4c", 0.25, 0.25, 0.25]], "relaxed_in": "r²SCAN", "starting_structure": "a measured one from the Crystallography Open Database"}, "values": {"host_band_gap_eV": 2.46, "stable_charges": [1, 0], "further_charges_may_be_stable": true, "transition_levels": [{"charges": "+1/0", "above_valence_band_eV": 2.33, "below_conduction_band_eV": 0.13}]}, "ground_state": {"method": "r²SCAN", "program": "our DFT code", "energy_above_hull_meV_per_atom": 0, "magnetic_order": "none"}, "notes_on_the_results": {"notes": ["Charges from +1 to −3 were calculated, in a supercell of 72 atoms whose images lie 9.7 Å apart. There, at one mean-value k-point, away from Γ, VASP relaxed 18 defect structures with PBEsol, and then, with r²SCAN, the best at each charge that the defect held. A relaxation stops, often at its first step in the second functional, once it is predicted to gain under 4 meV more in the first or 8 meV in the second, and that gain is counted. One that runs out of steps may have up to 50 meV left. The size correction (after Kumagai and Oba) uses a static permittivity of 9.8.", "VASP then relaxed the perfect cell and six of the defect's structures in DD-RSH-CAM, on the same lattice. The perfect cell's atoms hardly moved. The valence-band top is the perfect cell's highest level, moved by r²SCAN's step from its k-point to the true top, and the gap of 2.5 eV is DD-RSH-CAM's by our DFT code. DD-RSH-CAM's share of exact exchange falls from 100% at short range to 15% at long range, which is the inverse of the crystal's electronic permittivity, and is half way between at 0.3 Å.", "With r²SCAN, VASP also relaxed the states that are stable or nearly so in a larger supercell, of 144 atoms whose images lie 12.7 Å apart, and corrected them likewise. That changed their energies by −0.01 eV at +1 and +0.06 eV at 0. DD-RSH-CAM wasn't run in that cell, and its energies at those charges are given the same changes.", "As the Fermi level rises through the gap, the defect's charge goes from +1 to 0. (+1/0) lies 2.33 eV above the valence-band top and 0.13 eV below the conduction-band bottom. No negative state was found to be stable in the gap (but no starting structure put a second electron into the first one's distortion).", "Counting from the valence-band top, the study from r²SCAN's energies, in HSE06's gap of 2.2 eV, has (+1/0) at 2.02 eV. That puts (+1/0) 0.21 eV below HSE06's conduction-band bottom. That study's energy at a charge of 0 isn't plain r²SCAN's, whose self-interaction tends to spread a carrier. The trapped electron's energy is taken from its orbital, as calculated in the same structure without that carrier.", "At a charge of +1, it has 4 C at 2.02 Å, where Si had 4 C at 1.89 Å. At a charge of 0, with one unpaired electron and 83% of the atoms' spin on one Nb, it has 4 C at 2.05 to 2.08 Å, where Si had 4 C at 1.89 Å.", "The defect's own relaxation in DD-RSH-CAM gained 0.00 eV at +1, 0.02 eV at 0 and 0.01 eV at −1.", "These further numbers aren't settled. States at a charge of −2 and −3 aren't counted, since a carrier is held only weakly or loosely, and a distortion that wasn't calculated might trap it. If they are counted, then by DD-RSH-CAM's own states, at +1, 0, −1, −2 and −3, the uncounted state at a charge of −3 misses being stable by 2.79 eV, and the uncounted state at a charge of −2 misses being stable by 1.41 eV. The energy of so spread an electron depends on the cell. At its one k-point, the perfect crystal's lowest empty level lies 0.79 eV above the conduction-band bottom, and the electron gains up to 0.31 eV by exchange with itself.", "The functionals r²SCAN, HSE06 and DD-RSH-CAM agree that this defect can turn positive (a donor level), and that it is stable at a charge of +1 and 0. A level counts here however deep it is, and needn't dope the crystal. Further charges may be stable in each. The one level that can be compared is (+1/0): r²SCAN, HSE06 and DD-RSH-CAM put it 91%, 98% and 95% of the way up their gaps, and differ by 7% of the gap. In HSE06 it is taken as shallow, with a hydrogen-like model's depth. These results aren't independent: each hybrid starts from r²SCAN's structures and spins and tries no other charge, and r²SCAN takes HSE06's band edges.", "Across a series of dopants on Si's site in this crystal, r²SCAN, HSE06 and DD-RSH-CAM mostly agree on the trend of the levels that all three give as values. Among 16 dopants, 63 pairs of those levels have the same charges and lie at least 5% of the gap apart in some functional, and all three put 58 of these pairs in the same order. That leaves out any level that one of them doesn't settle, on which they may agree less. On whether a dopant can turn positive, negative, both or neither anywhere in the gap, they agree for 14 of the 20 whose stable charges all three give."]}, "run_times": {"this_property": ["Our DFT code, r²SCAN DFPT permittivity and Born charges with their ground state (2 atoms, 432 k-points, further k-points of its own for the field's response): 5 s on 4 vCPUs (Intel Xeon Platinum 8488C).", "Our DFT code, RPA@r²SCAN dielectric matrix at one q-point with its ground state (2 atoms, 16 k-points, 186 empty bands, 150 eV screening cutoff): 2 s on 4 vCPUs (Intel Xeon).", "Our DFT code, DD-RSH-CAM single point (2 atoms, 432 k-points): 3 s on 16 vCPUs (AMD EPYC).", "Our DFT code, DD-RSH-CAM's screened stand-in single point with band energies (2 atoms, 432 k-points, bands at 1 k-point): 5 s on 16 vCPUs (AMD EPYC).", "Our DFT code, r²SCAN single point (2 atoms, 432 k-points): 3 s on 4 vCPUs (AMD EPYC).", "Our DFT code, HSE06 single point with band energies (2 atoms, 432 k-points, bands at 1 k-point): 4 s on 16 vCPUs (AMD EPYC).", "Our DFT code, r²SCAN single point with band energies (2 atoms, 10×10×10 k-mesh, bands at 4 k-points): 3 s on 4 vCPUs (AMD EPYC).", "Our DFT code, r²SCAN DFPT Γ-point phonons, permittivity and Born charges with their ground state (2 atoms, 432 k-points, further k-points of its own for the field's response): 5 s on 4 vCPUs (AMD EPYC).", "pydefect, finite-size charge corrections, 34 runs: 2 to 4 s each on 4 vCPUs (AMD EPYC), summing to 81 s.", "Its runs, timed or not, include those on the perfect crystal, and the semilocal search for the defect's structures."]}}